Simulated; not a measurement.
{"guest": "In", "face": "ε-TaN(10-11)", "about": "In in place of Ta, from the face inwards. That bears on whether it gathers at the face of a growing film of TaN, or is buried in it. The face was cut from the crystal with a = 5.21, c = 2.91 Å, with N outermost.", "method": "Plane-wave PAW DFT in VASP 6.6.1, with its usual datasets at 450 eV. rev-vdW-DF2 made the structures, from the proposals of the learned potential PET-MAD. RPBE, BEEF-vdW and r²SCAN+rVV10 are single points on those, with all lengths scaled to each one's own lattice. The face is an ideal one, in a small cell with no other defect, and energies are electronic unless they say otherwise. The slab is Ta45N45, 11.6 Å thick with its lowest 33 atoms held, in a cell of 0.84 nm² by 25.2 Å. Its k-mesh is 2×2 shifted for structures and 4×4 shifted for energies, which are extrapolated from a Gaussian smearing of 0.2 eV, and have a dipole correction. The slab's runs have no spin, and each state was tested for a magnet from one start in rev-vdW-DF2. Against rev-vdW-DF2's, lengths are +0.8% in RPBE, +0.4% in BEEF-vdW, -0.2% in r²SCAN+rVV10. The guest is counted from InH3 less 3/2 H2, in the gas, and the atom that it replaces from solid Ta, which needn't be in equilibrium with this compound.", "search": "One Ta atom was replaced in each of 4 of its planes, which belong to 2 unlike sublattices. Energies are compared within each. At each site, PET-MAD relaxed 32 starts up to 1.5 Å off the site, and DFT the lowest one or two that stayed within 2.4 Å of it and left the other atoms on theirs. Any structure in which whole planes of the film had slid was set aside, even if lower, since these values are for the unfaulted film. The guest may be lower between the atoms, on top of the face, or where a neighbour has filled the site, none of which is sought here, and nor is any barrier.", "known_errors": ["Our check against measurements, mostly quoted ones, had only lone atoms in pure metals, with no halogen and only two on a lattice site. It added the interstitials' zero-point energies. For the deepest H's energy against the enthalpy of solution in the bulk, in 14 cases (H), rev-vdW-DF2 was off by a mean 0.11 eV (24% of their mean size), and by 21% in the changes between them, which met our mark. The first figure is 42% in RPBE, 52% in BEEF-vdW and 23% in r²SCAN+rVV10. For the face's state against the deepest, beside the enthalpy of segregation, in 15 cases (C, S, Si and H), rev-vdW-DF2 was off by a mean 0.29 eV (23% of their mean size), and by 56% in the changes between them, which missed our mark. The first figure is 25% in RPBE, 25% in BEEF-vdW and 30% in r²SCAN+rVV10. Those on a lattice site were off by 0.70 eV (50%) and 0.75 eV (79%), against measurements that we had marked beforehand as weak.", "In random samples, the differences between a case's states and tops moved by a mean 0.01 eV (1% of their mean size) and at most 0.10 eV, in 174 cases, with two more k-points each way in rev-vdW-DF2. Lone atoms' formation energies then moved by a mean 0.01 eV (1% of their mean size) and at most 0.14 eV, in 171 cases. The Bader charges' grid wasn't tested.", "Our DFT code, a second code with its own datasets, differed on the energies between states and tops by a mean 0.02 eV (1% of their mean size) and at most 0.14 eV, in 122 cases, and in r²SCAN+rVV10 by a mean 0.02 eV (1% of their mean size) and at most 0.15 eV, in 122 cases. It didn't repeat the formation energies.", "On lattice sites, a larger slab moved those differences in rev-vdW-DF2 by a mean 0.11 eV (13% of their mean size) and at most 0.53 eV, in 18 cases, and the formation energies by a mean 0.09 eV (5% of their mean size) and at most 0.59 eV, in 20 cases.", "Between the atoms, a larger slab moved those differences in rev-vdW-DF2 by a mean 0.08 eV (4% of their mean size) and at most 0.37 eV, in 9 cases, and the formation energies by a mean 0.05 eV (4% of their mean size) and at most 0.20 eV, in 9 cases.", "With three times the starts, on the same potential, 1 of 119 states and 1 of 15 tops were new or over 0.05 eV lower."], "sites": [{"site_under_the_outermost_atoms_Å": 0.6, "sublattice": "A", "the_guest_lies": "beside or over the vacancy, rather than in it", "formation_energy_eV": {"rev-vdW-DF2": -0.87, "RPBE": -0.61, "BEEF-vdW": -1.08, "r²SCAN+rVV10": -0.73, "range": "0.47 eV, 57% of their mean size", "signs": "agree"}, "energy_over_that_at_3.7_Å_eV": {"rev-vdW-DF2": -4.0, "RPBE": -3.93, "BEEF-vdW": -4.09, "r²SCAN+rVV10": -3.81, "range": "0.28 eV, 7% of their mean size", "signs": "agree"}, "in_rev-vdW-DF2": {"move_off_the_site_Å": 1.11, "height_over_the_clean_face's_outermost_atoms_Å": 0.49, "nearest_neighbours_Å": {"N": [2.3, 2.74, 2.75]}, "bader_charge_e": 0.59, "largest_move_of_a_film_atom_Å": 0.17, "it_and_its_neighbours_Å": "In 0.00 0.00 0.49; N -0.07 2.25 0.02; N 0.76 -1.27 -1.82; N -2.05 -1.22 -0.87"}}, {"site_under_the_outermost_atoms_Å": 0.9, "sublattice": "B", "the_guest_lies": "beside or over the vacancy, rather than in it", "formation_energy_eV": {"rev-vdW-DF2": -0.07, "RPBE": 0.1, "BEEF-vdW": -0.26, "r²SCAN+rVV10": 0.1, "range": "0.36 eV, 272% of their mean size", "signs": "differ"}, "energy_over_that_at_3.3_Å_eV": {"rev-vdW-DF2": -2.37, "RPBE": -2.55, "BEEF-vdW": -2.62, "r²SCAN+rVV10": -2.33, "range": "0.29 eV, 12% of their mean size", "signs": "agree"}, "in_rev-vdW-DF2": {"move_off_the_site_Å": 1.05, "height_over_the_clean_face's_outermost_atoms_Å": 0.15, "nearest_neighbours_Å": {"N": [2.35]}, "bader_charge_e": 0.35, "largest_move_of_a_film_atom_Å": 1.38, "it_and_its_neighbours_Å": "In 0.00 0.00 0.15; N 1.91 -1.05 -0.74"}}, {"site_under_the_outermost_atoms_Å": 3.3, "sublattice": "B", "the_guest_lies": "in the site", "formation_energy_eV": {"rev-vdW-DF2": 2.3, "RPBE": 2.66, "BEEF-vdW": 2.36, "r²SCAN+rVV10": 2.43, "range": "0.36 eV, 15% of their mean size", "signs": "agree"}, "in_rev-vdW-DF2": {"move_off_the_site_Å": 0.02, "height_over_the_clean_face's_outermost_atoms_Å": -3.3, "nearest_neighbours_Å": {"N": [2.19, 2.19, 2.24], "Ta": [2.92, 2.96]}, "bader_charge_e": 0.84, "largest_move_of_a_film_atom_Å": 0.2, "it_and_its_neighbours_Å": "In 0.00 0.00 -3.30; N 1.78 -1.27 -3.28; N -0.01 1.93 -4.33; N -1.83 -0.73 -2.23; Ta 0.83 1.24 -0.79; Ta -0.92 -1.33 -5.78"}}, {"site_under_the_outermost_atoms_Å": 3.7, "sublattice": "A", "the_guest_lies": "in the site", "formation_energy_eV": {"rev-vdW-DF2": 3.13, "RPBE": 3.32, "BEEF-vdW": 3.01, "r²SCAN+rVV10": 3.08, "range": "0.31 eV, 10% of their mean size", "signs": "agree"}, "in_rev-vdW-DF2": {"move_off_the_site_Å": 0.08, "height_over_the_clean_face's_outermost_atoms_Å": -3.64, "nearest_neighbours_Å": {"N": [2.23, 2.25, 2.25, 2.29, 2.29, 2.29], "Ta": [2.96, 2.99, 3.02, 3.03, 3.05]}, "bader_charge_e": 1.42, "largest_move_of_a_film_atom_Å": 0.25, "it_and_its_neighbours_Å": "In 0.00 0.00 -3.64; N 0.79 2.05 -3.25; N 1.74 -0.44 -2.29; N -1.90 -1.00 -4.30; N -0.93 0.34 -1.57; N 0.78 -1.80 -4.82; N -0.15 0.69 -5.82; Ta -2.82 0.40 -2.86; Ta -0.86 -1.33 -6.17; Ta 1.01 1.41 -1.17; Ta 1.48 -2.53 -2.88; Ta 1.48 2.06 -5.33"}}], "doubts": ["Some of these results are doubtful; see the notes after them."], "notes_on_the_results": {"doubts": ["The state at 0.9 Å has one of the film's atoms 1.4 Å off its site, so its energy includes that rearrangement.", "The state at 3.7 Å isn't the lowest that was found. A structure with one of the film's atoms moved by over 1.5 Å lies 0.60 eV lower, in rev-vdW-DF2 on the structures' mesh, and such structures weren't sought for themselves."]}, "run_times": ["rev-vdW-DF2 single points on a crystal at several volumes in VASP, 2 runs (1 to 6 atoms): 398 to 472 s each on 16 vCPUs (AMD EPYC).", "RPBE single points on a crystal at several volumes in VASP, 2 runs (1 to 6 atoms): 25 to 100 s each on 16 vCPUs (AMD EPYC).", "BEEF-vdW single points on a crystal at several volumes in VASP, 2 runs (1 to 6 atoms): 386 to 478 s each on 16 vCPUs (AMD EPYC).", "r²SCAN+rVV10 single points on a crystal at several volumes in VASP, 2 runs (1 to 6 atoms): 97 to 345 s each on 16 vCPUs (AMD EPYC, Intel Xeon).", "a search with the learned potential PET-MAD, 5 runs (90 atoms): 62 to 152 s each on 16 vCPUs (AMD EPYC).", "rev-vdW-DF2 relaxation of a slab in VASP, with the learned potential PET-MAD choosing the steps, 8 runs (90 atoms): 694 to 2,097 s each on 16 vCPUs (AMD EPYC, Intel Xeon).", "rev-vdW-DF2 single point on a slab in VASP, with Bader's charges by critic2, 5 runs (90 atoms): 983 to 1,246 s each on 16 vCPUs (AMD EPYC).", "RPBE, BEEF-vdW and r²SCAN+rVV10 single points on a slab in VASP, 5 runs (90 atoms): 4,599 to 5,194 s each on 16 vCPUs (AMD EPYC, Intel Xeon).", "rev-vdW-DF2 test for spin in VASP, 5 runs (90 atoms): 1,275 to 5,213 s each on 16 vCPUs (AMD EPYC, Intel Xeon).", "rev-vdW-DF2 relaxation of a molecule, and its single points in four functionals, in VASP, 2 runs (2 to 4 atoms): 132 to 344 s each on 16 vCPUs (AMD EPYC)."]}